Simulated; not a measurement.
{"material": "amorphous Zr₀.₈Ca₀.₂O₁.₈ on 4H-SiC", "family": "amorphous insulators on GaN and silicon carbide", "design": {"channel": "4H-SiC", "host": "Zr", "guest": "Ca", "share": 0.2, "nitrogen": 0}, "what": "band alignment of amorphous Zr₀.₈Ca₀.₂O₁.₈ on 4H-SiC(0001)", "method": "The line-up is the mean of 10 stacks in r²SCAN, and the insulator's edges are the median of 6 vibrating cells in dielectric-dependent PBE0. All were quenched with the learned potential PET-MAD. The channel's edges are HSE06's, with spin–orbit coupling. The code is our DFT code, but for the channel's lattice and spin–orbit shift and the permittivity, which are VASP's. The interfaces are abrupt, with no interlayer. A stack has a gap if r²SCAN gives it over 0.3 eV at its one k-point. The others are averaged in, and the barriers are unsound if they are the majority. The optical permittivity is from r²SCAN in VASP.", "check_against_measurements": {"summary": "Barriers for holes were compared with 18 photoemission values from three groups, mostly of simple oxides on GaN. A change of insulator within one group's values was 0.63 eV off, against 1.03 eV for predicting no change, but among the metal oxides alone it was hardly better than predicting no change. Barriers for electrons failed the same check (1.6 eV off, no better than no change), and oxynitrides, the interface's own dipole and the other properties are unchecked.", "properties": {"barrier for holes": {"bar": "missed, with an error in a change of 0.63 eV, where 0.5 was allowed and predicting no change gives 1.03", "least_change_taken_as_resolved": "0.65 eV"}}, "failed": {"barrier for electrons": "an error in a change of 1.63 eV, against a bar of 0.50 and 1.60 for predicting no change"}}, "known_limit": "Against 12 measured cases on GaN and SiC, ten of this method's conduction edges were within about 0.8 eV, as often high as low. MgO's was about 3 eV too low, and that of an oxide of Al and Ti 1.5 eV too high. So a change in the barrier for electrons between insulators was no better than predicting none.", "caveats": ["By our own rule, a cell is partly crystallised if its cations' strongest Bragg peak is over half a perfect crystal's. Glassy ones have 0.15 to 0.4 of it, and some lie between.", "The hybrid's gaps of these glasses can miss those of real films by about 2 eV either way. Silica's is 9.9 eV against a measured 8.9 (Afanas'ev and Stesmans, 2000), and MgO's barriers on GaN are 2.3 eV for holes and 0.1 for electrons, against a measured 1.2 and 2.8 (Supardan and colleagues, 2019)."], "percent_of_stacks_with_a_gap": 100.0, "channel_gap_ev": 3.137, "values": {"electron_barrier_ev": 0.526, "hole_barrier_ev": 2.155, "insulator_gap_ev": 5.817, "density_g_cm3": 4.747, "optical_permittivity": 4.11}, "standard_errors_of_sampling": {"electron_barrier_ev": 0.129, "hole_barrier_ev": 0.12, "insulator_gap_ev": 0.085, "density_g_cm3": 0.04, "optical_permittivity": 0.037}, "partly_crystallised_but_counted_with_the_rest": {"stacks": "0 of 10", "cells_of_the_glass": "0 of 6"}, "definitions": "The barrier for holes is the channel's valence edge less the insulator's, and that for electrons is the insulator's conduction edge less the channel's. By our own rule, the glass's valence edge passes over one filled level for every 20 anions, which in oxides usually puts it 0.2 to 0.7 eV under the highest, and with nitrogen can put it further. Its conduction edge passes over up to as many empty levels that are spread over fewer than ten atoms.", "run_times": ["r²SCAN and HSE06 on the channel's crystal in our DFT code (8 atoms): 8 s on 16 vCPUs (Intel Xeon).", "melt, quench and vibrations of the glass with PET-MAD, 6 runs (98 atoms): 1,842 to 2,009 s each on 4 vCPUs (AMD EPYC).", "r²SCAN relaxation of the glass in our DFT code, 6 runs (98 atoms): 168 to 707 s each on 16 vCPUs (AMD EPYC, Intel Xeon).", "levels of the glass in our DFT code, once with HSE06 and twice with dielectric-dependent PBE0, 6 runs (98 atoms): 200 to 255 s each on 16 vCPUs (AMD EPYC).", "melt and quench of the insulator on the channel with PET-MAD, 10 runs (278 atoms): 494 to 1,716 s each on 16 vCPUs (AMD EPYC, Intel Xeon).", "r²SCAN relaxation of the stack in our DFT code, 10 runs (374 atoms): 199 to 509 s each on 16 vCPUs (Intel Xeon)."]}